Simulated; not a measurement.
{"formula": "Mn3Ni12Sn", "space_group": "P4/mmm", "property": "Mössbauer parameters", "of": {"nucleus": "119Sn"}, "method": {"name": "r²SCAN", "program": "dft", "known_error": "In our tests its isomer shifts missed 27 measured ones by 0.12 mm/s on average, and its splittings were typically a quarter off, and too large for tin(II)."}, "notes": ["The parameters are for atoms at rest. Velocities are for the γ ray of 23.87 keV. The splitting has the sign of eQVzz, for the excited level's tabulated quadrupole moment Q of −132 mb (Stone, IAEA, INDC(NDS)-0833, 2021).", "The hyperfine field rests on the calculated magnetic order, leaves out its orbital and dipolar parts, and isn't given as a value. At Sb in Pd₂MnSb it was 15% too large (Phys. Rev. C 13, OSTI 7362589).", "The isomer shift is against CaSnO₃ or SnO₂, from the density at the nucleus by a straight line that is fitted to the measured shifts of 27 sites. How well it ranks similar crystals hasn't been tested.", "Spin–orbit coupling is left out, which can move the gradients at and beside Sn. In our tests it moved some heavy elements' by next to nothing, and Bi's in Bi₂Se₃ by over half.", "The gradients are those of the magnetic state, whose order, uneven filling of the orbitals or slight distortion can give a site a gradient or an asymmetry that the structure's symmetry forbids.", "The remaining notes are on the crystal's structure and ground state.", "r²SCAN can give a metal moments that are too large, or that the real one lacks, and can choose the wrong order."], "caution": "The crystal's structure or ground state is in some doubt; see the notes after the results.", "values": {"sites": {"Sn": {"isomer_shift_mm_per_s": 1.37, "quadrupole_splitting_mm_per_s": -0.14, "Vzz_1e21_V_per_m2": 1.74, "asymmetry": 0, "Vzz_axis": "along c", "contact_hyperfine_field_T": null}}}, "structure": {"cell": {"a": 3.6, "c": 14.261}, "sites": [["Mn", "1a", 0, 0, 0], ["Mn", "2g", 0, 0, 0.2441], ["Ni", "1c", 0.5, 0.5, 0], ["Ni", "1d", 0.5, 0.5, 0.5], ["Ni", "2h", 0.5, 0.5, 0.2457], ["Ni", "4i", 0, 0.5, 0.1223], ["Ni", "4i", 0, 0.5, 0.3666], ["Sn", "1b", 0, 0, 0.5]], "relaxed_in": "r²SCAN", "starting_structure": "a calculated one from the Alexandria database"}, "ground_state": {"method": "r²SCAN", "program": "dft", "energy_above_hull_meV_per_atom": 12, "magnetic_order": "ferromagnetic", "kind_of_order_is_decided_in_this_method": false}, "notes_on_the_results": {"notes": ["At Sn the calculation gives a contact hyperfine field of −12.0 T, counted as positive along the crystal's net spin moment.", "By Löwdin's projections, Sn's valence shell holds 1.46 s and 3.15 p electrons, of which the p orbital along the axis of Vzz holds 1.08 electrons, and the two across it 1.04 each on average. These counts move charge from anions to cations, so they compare only between sites with like neighbours, and to about 0.03 electron. In our tests an imbalance of under 0.2 electron followed the gradient poorly. In a few test crystals an s electron was worth about +3.6 mm/s of shift, and a p electron −0.4.", "The remaining notes are on the crystal's structure and ground state.", "The magnetic order is undecided, since the lowest states are too close to rank with confidence."]}, "run_times": {"this_property": ["r²SCAN single point with electric field gradients, 2 runs (16 atoms, spin-polarised): 72 s (484 k-points) and 2.4 min (972 k-points) on 16 vCPUs (Intel Xeon).", "r²SCAN single point (16 atoms, 1,352 k-points, spin-polarised): 3.1 min on 16 vCPUs (Intel Xeon).", "Together these used 1.8 vCPU-hours."]}}